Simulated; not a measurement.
{"formula": "HgSb2Se2Cl2", "space_group": "C2/m", "property": "band gap", "method": {"name": "HSE06, without phonons or spin–orbit coupling, but for the values that name the coupling", "program": "dft", "known_error": "In our tests on 150 semiconductors to which it gave 1 to 4 eV, HSE06 missed the measured gap by 0.3 eV on average, and was up to about 1 eV too narrow in ionic ones."}, "notes": ["HSE06's band edges were sought on its k-mesh, at points where the ground state's bands lie at or near their edges, and where its own levels pointed to a narrower gap. So a place that symmetry doesn't fix is usually taken from those bands, and is only rough.", "The change that spin–orbit coupling makes to the gap is from HSE06 made self-consistent with it.", "In our tests on 16 gaps under 4 eV, HSE06 with the coupling was 0.2 eV narrower than measured on average, and it can be 1 eV narrower in an ionic crystal.", "Coordinates of k are in the reciprocal axes of the conventional cell."], "values": {"band_gap_eV": 1.03, "gap_type": "indirect", "valence_top_at": "near k = (0.93, 0.38, −0.5)", "conduction_bottom_at": "Γ", "least_direct_gap_eV": 1.13, "least_direct_gap_at": "Γ", "band_gap_with_spin_orbit_eV": 0.98, "least_direct_gap_with_spin_orbit_eV": 1.07}, "structure": {"cell": {"a": 14.533, "b": 3.942, "c": 7.107, "beta": 106.74}, "sites": [["Hg", "2a", 0, 0, 0], ["Sb", "4i", 0.1291, 0, 0.4598], ["Se", "4i", 0.2983, 0, 0.7319], ["Cl", "4i", 0.4033, 0, 0.283]], "relaxed_in": "r²SCAN+rVV10", "starting_structure": "a calculated one from the Alexandria database"}, "ground_state": {"method": "r²SCAN+rVV10", "program": "dft", "energy_above_hull_meV_per_atom": 50, "band_gap_eV": 0.89, "band_gap_with_spin_orbit_eV": 0.84, "magnetic_order": "none"}, "run_times": {"this_property": ["HSE06 single point with band energies, 2 runs (7 atoms): 7 s (30 k-points, bands at 1 k-point) and 17 s (80 k-points, bands at 8 k-points) on 16 vCPUs (AMD EPYC).", "HSE06+SOC single point with band energies (7 atoms, 30 k-points, bands at 1 k-point): 81 s on 16 vCPUs (Intel Xeon).", "Together these used 28 vCPU-minutes."]}}